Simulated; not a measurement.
{"formula": "Y3Au4Zn7", "space_group": "C2/m", "property": "plasma frequency and Fermi velocity", "method": {"name": "r²SCAN", "program": "The DFT code and BoltzTraP2 26.3.1", "known_error": "In our tests on 28 metals, its plasma frequencies missed the measured ones by 13% in the median and were mostly too high, most of all in the magnets Fe and FeSn, at 1.7 and 2.6 times the measured."}, "notes": ["BoltzTraP2 interpolated the bands from 4591 irreducible k-points. The sums over the Fermi surface are at 300 K, without spin–orbit coupling. The plasma frequency is Drude's, unscreened. All electrons are taken to have one mean free path λ, which isn't calculated. Correlations that make electrons heavier are left out."], "values": {"plasma_frequency_eV": 3.8, "rms_fermi_velocity_1e5_m_per_s": 4.84, "resistivity_times_mean_free_path_1e-16_ohm_m2": 18.1, "lowest_plasma_frequency_eV": 3.0, "highest_plasma_frequency_eV": 4.57, "resistivity_times_mean_free_path_along_best_axis_1e-16_ohm_m2": 13.2, "resistivity_times_mean_free_path_along_worst_axis_1e-16_ohm_m2": 27.0}, "structure": {"cell": {"a": 15.698, "b": 4.431, "c": 8.958, "beta": 124.04}, "sites": [["Y", "2a", 0, 0, 0], ["Y", "4i", 0.2941, 0, 0.2913], ["Au", "4i", 0.1278, 0, 0.8458], ["Au", "4i", 0.3437, 0, 0.7071], ["Zn", "2c", 0, 0, 0.5], ["Zn", "4i", 0.138, 0, 0.4265], ["Zn", "4i", 0.3351, 0, 0.9842], ["Zn", "4i", 0.4994, 0, 0.6756]], "relaxed_in": "r²SCAN", "starting_structure": "a calculated one from the Alexandria database"}, "ground_state": {"method": "r²SCAN", "program": "dft", "energy_above_hull_meV_per_atom": 0, "magnetic_order": "none"}, "notes_on_the_results": {"notes": ["The plasma frequency is 4.57 eV along b, 3.67 at 14° from the normal to the bc plane and 3.00 at 14° from c, with a root mean square of 3.80. On their own k-mesh, these sums have 0.44 states per eV and atom at the Fermi level.", "The resistivity times λ is 13.2 × 10⁻¹⁶ Ω m² along b, 18.8 at 11° from the normal to the bc plane and 27.0 at 11° from c, with a harmonic mean of 18.1."]}, "run_times": {"this_property": ["r²SCAN single point with band energies, 13 runs (14 atoms, 189 k-points): from 17 s (bands at 85 k-points) to 63 s (bands at 1,148 k-points) on 16 vCPUs (AMD EPYC), summing to 8.7 min.", "BoltzTraP2, band interpolation and Boltzmann transport, 4 runs (14 atoms, 8 bands): from 3 s (85 irreducible k-points) to 12 s (1,566 irreducible k-points) on 4 vCPUs (Intel Xeon), summing to 24 s.", "BoltzTraP2, band interpolation and Boltzmann transport (14 atoms, 8 bands, 4,591 irreducible k-points): 46 s on 32 vCPUs (Intel Xeon).", "Together these used 2.8 vCPU-hours."]}}